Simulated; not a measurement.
{"material": "PdGa₅ on AlGaSb₂(110)", "family": "metallic compounds on III–V and II–VI semiconductors", "design": {"semiconductor": "AlGaSb2", "face": "(110)", "contact": "PdGa5"}, "name": "PdGa₅ on AlGaSb₂(110)", "semiconductor": "AlGaSb2", "semiconductor_face": "(110)", "contact": "PdGa5", "contact_structure": "relaxed from COD 1522867", "contact_space_group": "I4/mcm", "spin": "none, so any magnetic order is left out", "terminating_element": null, "segregated_element": null, "method": "Periodic cells of alternating semiconductor and contact, each with two interfaces and its own orientation of the contact, which takes the strain. The learned potential PET-MAD chose each cell's endings and arrangement. Our DFT code then relaxed all but the semiconductor's middle in r²SCAN (PAW, 480 eV). A barrier joins r²SCAN's Fermi level to the bulk's HSE06 band edges through the electrostatic potential in that middle, with spin–orbit coupling in the valence edge. It and the interface energy are means of the cell's two interfaces. The interface energy is against the bulk semiconductor and the strained contact, whose strain energy is the learned potential's, at the chemical potentials given, which are in the middle of any range that is left free, and against the pure element for any added atoms. That with no reservoir has each cell at the potentials that favour it least, of those that the two crystals allow with the difference between the two mixed elements held as given. A relaxation has settled once its forces are under 0.12 eV/Å and the next step promises under 0.03 eV, or once they are under 0.35 eV/Å and two steps have gained under 0.03 eV.", "check_against_measurements": {"summary": "This method failed its comparison with measurements on such contacts. Against 47 published barriers of cleanly laid contacts on III–V crystals, nearly all pure metals and two on an antimony-covered face, it was 0.30 eV off (root mean square), and 0.19 eV too low on average. The difference between two contacts on one crystal was 0.22 eV off, which is worse than the 0.17 eV of predicting none, though the difference between two semiconductors under one metal did beat that. These compounds, the ordered alloys and interface energies are unchecked. So these values are this method's, and aren't known to be a real contact's.", "properties": {}}, "notes": ["with one cell, the barrier is that of the arrangement found, and another search could give a different one", "every interface is clean and at 0 K; the search lets the outer 3 to 4 Å of each crystal mix, which for a reactive metal can take up most or all of the contact, as that may be only 11 Å thick", "the search is short and can miss the lowest arrangement, and the barriers have no image lowering or band bending", "the k-mesh is shifted to leave out the zone's centre, so states at a band's very edge aren't sampled; a negative barrier means that the Fermi level lies in the band, and its size is rough", "VASP supplied the band edges' small steps from the k-mesh to the true extrema, and the spin–orbit shift", "the two mixed elements' chemical potentials differ as the energies of formation of AlSb and GaSb do, or as nearly as the contact allows", "AlGaSb₂ is an ordered crystal, which stands for the alloy with equal parts", "a parent compound's calculated gap is 0.2 to 0.4 eV too narrow, so this crystal's is probably narrower than the real alloy's"], "electron_barrier_eV": 0.46, "hole_barrier_eV": 0.39, "hse06_band_gap_eV": 0.85, "interface_energy_J_per_m2": 0.58, "interface_energy_with_no_reservoir_J_per_m2": 0.8, "values_are": "means over the cells", "cells_without_a_result": 0, "barrier_standard_error_eV": 0.14, "barrier_standard_error_is": "from the 0.14 eV by which such a contact's cells usually scatter", "chemical_potentials_against_the_elements_eV": {"Al": -0.2, "Ga": -0.13, "Sb": -0.33, "Pd": -0.66}, "cells": [{"contact_face": "(001)", "contact_strains_percent": [1.6, -4.4], "area_angstrom2": 80.4, "formula": "Al18Ga72Pd14Sb36", "electron_barrier_eV": 0.46, "hole_barrier_eV": 0.39, "interface_energy_J_per_m2": 0.58, "k_mesh": [4, 2, 1], "largest_force_eV_per_angstrom": 0.054, "relaxation_settled": true, "thickest_mixed_layer_angstrom": 0.0, "contact_atoms": 68, "contact_atoms_over_3.6_angstrom_from_the_semiconductors": 49, "structure_from_the_learned_potential": {"lattice_angstrom": [[0.0, 6.152, 0.0], [-13.075, 0.0, 0.0], [-4.764, -1.28, 40.602]], "species": ["Ga", "Ga", "Ga", "Ga", "Ga", "Ga", "Ga", "Ga", "Pd", "Pd", "Pd", "Pd", "Ga", "Ga", "Ga", "Ga", "Ga", "Ga", "Ga", "Ga", "Pd", "Ga", "Sb", "Ga", "Sb", "Sb", "Ga", "Al", "Sb", "Sb", "Al", "Sb", "Al", "Sb", "Sb", "Ga", "Ga", "Ga", "Sb", "Sb", "Al", "Sb", "Al", "Sb", "Al", "Ga", "Sb", "Ga", "Sb", "Ga", "Sb", "Sb", "Al", "Sb", "Al", "Sb", "Al", "Ga", "Sb", "Ga", "Sb", "Ga", "Sb", "Sb", "Al", "Sb", "Al", "Sb", "Al", "Ga", "Sb", "Ga", "Sb", "Ga", "Sb", "Sb", "Sb", "Al", "Al", "Sb", "Al", "Ga", "Ga", "Sb", "Sb", "Sb", "Ga", "Sb", "Sb", "Al", "Al", "Sb", "Al", "Ga", "Ga", "Ga", "Ga", "Pd", "Ga", "Ga", "Pd", "Pd", "Pd", "Pd", "Ga", "Ga", "Ga", "Ga", "Ga", "Ga", "Ga", "Ga", "Ga", "Ga", "Ga", "Ga", "Ga", "Ga", "Ga", "Ga", "Ga", "Ga", "Ga", "Ga", "Pd", "Pd", "Pd", "Pd", "Ga", "Ga", "Ga", "Ga", "Ga", "Ga", "Ga", "Ga", "Ga", "Ga", "Ga", "Ga"], "cartesian_positions_angstrom": [[-11.532, 3.022, -16.969], [-0.336, 4.707, -16.919], [-4.988, 3.102, -16.78], [-10.096, 6.094, -16.826], [-6.913, 4.748, -16.775], [-1.732, 1.614, -16.803], [-3.621, 6.114, -16.612], [-8.21, 1.559, -16.441], [-12.485, 0.763, -15.792], [-9.17, 3.817, -15.655], [-5.9, 0.781, -15.602], [-2.644, 3.928, -15.66], [-11.087, 5.138, -14.525], [-3.997, 2.125, -14.418], [-10.925, 2.347, -14.48], [-6.863, 2.871, -14.346], [-0.824, 2.457, -14.407], [-4.72, 4.916, -14.283], [-7.632, 5.402, -14.268], [-0.881, 5.263, -14.32], [-12.372, 3.806, -12.835], [-4.485, 6.079, -12.067], [-2.211, 1.491, -12.122], [-8.52, 0.045, -12.039], [-6.492, 1.733, -11.874], [-10.874, 1.45, -11.948], [-0.019, 6.089, -11.919], [-2.23, 3.036, -9.885], [-8.708, 4.673, -9.838], [-4.334, 4.664, -9.794], [-10.86, 3.104, -9.839], [-0.027, 4.529, -9.785], [-6.519, 3.179, -9.692], [-2.176, 1.557, -7.657], [-10.89, 1.557, -7.65], [-8.726, 6.166, -7.625], [-4.334, 6.169, -7.606], [-0.001, 0.015, -7.618], [-6.532, 1.532, -7.609], [-8.716, 4.62, -5.448], [-10.896, 3.076, -5.448], [-4.358, 4.62, -5.448], [-6.537, 3.076, -5.448], [0.0, 4.62, -5.448], [-2.179, 3.076, -5.448], [-8.716, 0.0, -3.269], [-10.896, 1.532, -3.269], [-4.358, 0.0, -3.269], [-6.537, 1.532, -3.269], [0.0, 0.0, -3.269], [-2.179, 1.532, -3.269], [-8.716, 4.62, -1.09], [-10.896, 3.076, -1.09], [-4.358, 4.62, -1.09], [-6.537, 3.076, -1.09], [0.0, 4.62, -1.09], [-2.179, 3.076, -1.09], [-8.716, 0.0, 1.09], [-10.896, 1.532, 1.09], [-4.358, 0.0, 1.09], [-6.537, 1.532, 1.09], [0.0, 0.0, 1.09], [-2.179, 1.532, 1.09], [-8.716, 4.62, 3.269], [-10.896, 3.076, 3.269], [-4.358, 4.62, 3.269], [-6.537, 3.076, 3.269], [0.0, 4.62, 3.269], [-2.179, 3.076, 3.269], [-8.716, 0.0, 5.448], [-10.896, 1.532, 5.448], [-4.358, 0.0, 5.448], [-6.537, 1.532, 5.448], [0.0, 0.0, 5.448], [-2.179, 1.532, 5.448], [-0.041, 4.568, 7.572], [-8.678, 4.598, 7.589], [-10.889, 3.106, 7.598], [-2.237, 3.047, 7.633], [-4.368, 4.633, 7.682], [-6.502, 3.035, 7.688], [-0.08, 0.031, 9.654], [-8.658, 0.113, 9.651], [-10.942, 1.476, 9.706], [-2.244, 1.54, 9.851], [-6.466, 1.564, 9.966], [-4.385, 6.065, 9.962], [-8.637, 4.439, 11.518], [0.032, 4.633, 11.803], [-10.762, 2.952, 11.892], [-2.205, 3.045, 12.098], [-4.426, 4.604, 12.281], [-6.607, 2.9, 12.395], [-2.548, 1.106, 13.631], [-12.677, 0.378, 13.916], [-9.691, 1.557, 13.917], [-6.445, 0.491, 13.872], [-1.714, 4.822, 13.914], [-8.446, 4.896, 14.08], [-11.673, 3.558, 14.242], [-7.449, 2.616, 14.866], [-4.207, 5.769, 14.793], [-0.725, 2.406, 15.031], [-10.628, 5.702, 15.172], [-3.102, 3.481, 15.676], [-6.345, 4.733, 15.864], [-5.043, 1.871, 15.838], [-9.642, 3.413, 16.126], [0.06, 4.747, 16.169], [-1.856, 0.288, 16.112], [-8.304, 0.399, 16.205], [-11.596, 1.688, 16.298], [-10.662, 5.547, 17.585], [-4.198, 5.666, 17.294], [-7.302, 2.636, 17.382], [-1.047, 2.602, 17.459], [-5.09, 1.713, 18.686], [-11.671, 1.689, 18.924], [-8.388, 0.401, 18.903], [-1.825, 0.337, 18.827], [-6.452, 4.826, 18.754], [0.119, 4.753, 18.904], [-9.666, 3.425, 18.902], [-3.19, 3.505, 18.711], [-10.656, 5.66, 20.038], [-4.14, 5.672, 19.827], [-7.378, 2.6, 19.901], [-0.852, 2.561, 19.952], [-11.665, 3.472, 21.104], [-5.102, 3.459, 20.93], [0.115, 0.325, 21.139], [-6.425, 0.396, 20.998], [-9.684, 1.731, 21.074], [-3.157, 1.708, 20.923], [-8.362, 4.78, 21.153], [-1.854, 4.725, 21.045], [-0.858, 2.417, 22.469], [-7.366, 2.586, 22.439], [-10.647, 5.695, 22.529], [-4.153, 5.646, 22.342]]}, "structure_relaxed_in_r2scan": {"lattice_angstrom": [[0.0, 6.152, 0.0], [-13.075, 0.0, 0.0], [-4.803, -1.296, 40.619]], "species": ["Ga", "Ga", "Ga", "Ga", "Ga", "Ga", "Ga", "Ga", "Pd", "Pd", "Pd", "Pd", "Ga", "Ga", "Ga", "Ga", "Ga", "Ga", "Ga", "Ga", "Pd", "Ga", "Sb", "Ga", "Sb", "Sb", "Ga", "Al", "Sb", "Sb", "Al", "Sb", "Al", "Sb", "Sb", "Ga", "Ga", "Ga", "Sb", "Sb", "Al", "Sb", "Al", "Sb", "Al", "Ga", "Sb", "Ga", "Sb", "Ga", "Sb", "Sb", "Al", "Sb", "Al", "Sb", "Al", "Ga", "Sb", "Ga", "Sb", "Ga", "Sb", "Sb", "Al", "Sb", "Al", "Sb", "Al", "Ga", "Sb", "Ga", "Sb", "Ga", "Sb", "Sb", "Sb", "Al", "Al", "Sb", "Al", "Ga", "Ga", "Sb", "Sb", "Sb", "Ga", "Sb", "Sb", "Al", "Al", "Sb", "Al", "Ga", "Ga", "Ga", "Ga", "Pd", "Ga", "Ga", "Pd", "Pd", "Pd", "Pd", "Ga", "Ga", "Ga", "Ga", "Ga", "Ga", "Ga", "Ga", "Ga", "Ga", "Ga", "Ga", "Ga", "Ga", "Ga", "Ga", "Ga", "Ga", "Ga", "Ga", "Pd", "Pd", "Pd", "Pd", "Ga", "Ga", "Ga", "Ga", "Ga", "Ga", "Ga", "Ga", "Ga", "Ga", "Ga", "Ga"], "cartesian_positions_angstrom": [[-11.495, 3.01, -16.928], [-0.31, 4.713, -16.914], [-5.001, 3.155, -16.792], [-10.089, 6.08, -16.822], [-6.94, 4.776, -16.739], [-1.715, 1.635, -16.776], [-3.594, 6.133, -16.537], [-8.19, 1.549, -16.375], [-12.48, 0.774, -15.783], [-9.186, 3.786, -15.654], [-5.879, 0.798, -15.613], [-2.615, 3.946, -15.701], [-11.112, 5.117, -14.528], [-3.98, 2.173, -14.475], [-10.952, 2.364, -14.435], [-6.79, 2.88, -14.303], [-0.815, 2.503, -14.384], [-4.746, 4.901, -14.309], [-7.653, 5.359, -14.27], [-0.834, 5.26, -14.328], [-12.347, 3.791, -12.766], [-4.483, 6.062, -12.098], [-2.256, 1.531, -12.127], [-8.518, 0.0, -12.064], [-6.523, 1.713, -11.865], [-10.904, 1.411, -11.948], [-0.076, 6.082, -11.961], [-2.253, 3.058, -9.875], [-8.72, 4.66, -9.845], [-4.36, 4.688, -9.792], [-10.868, 3.084, -9.835], [-0.037, 4.538, -9.796], [-6.523, 3.167, -9.691], [-2.182, 1.548, -7.657], [-10.894, 1.542, -7.644], [-8.729, 6.154, -7.636], [-4.341, 6.171, -7.604], [-0.0, 0.013, -7.625], [-6.54, 1.522, -7.601], [-8.716, 4.62, -5.448], [-10.896, 3.076, -5.448], [-4.358, 4.62, -5.448], [-6.537, 3.076, -5.448], [0.0, 4.62, -5.448], [-2.179, 3.076, -5.448], [-8.716, 0.0, -3.269], [-10.896, 1.532, -3.269], [-4.358, 0.0, -3.269], [-6.537, 1.532, -3.269], [0.0, 0.0, -3.269], [-2.179, 1.532, -3.269], [-8.716, 4.62, -1.09], [-10.896, 3.076, -1.09], [-4.358, 4.62, -1.09], [-6.537, 3.076, -1.09], [0.0, 4.62, -1.09], [-2.179, 3.076, -1.09], [-8.716, 0.0, 1.09], [-10.896, 1.532, 1.09], [-4.358, 0.0, 1.09], [-6.537, 1.532, 1.09], [0.0, 0.0, 1.09], [-2.179, 1.532, 1.09], [-8.716, 4.62, 3.269], [-10.896, 3.076, 3.269], [-4.358, 4.62, 3.269], [-6.537, 3.076, 3.269], [0.0, 4.62, 3.269], [-2.179, 3.076, 3.269], [-8.716, 0.0, 5.448], [-10.896, 1.532, 5.448], [-4.358, 0.0, 5.448], [-6.537, 1.532, 5.448], [0.0, 0.0, 5.448], [-2.179, 1.532, 5.448], [-0.045, 4.585, 7.574], [-8.686, 4.613, 7.584], [-10.896, 3.115, 7.607], [-2.238, 3.062, 7.624], [-4.373, 4.647, 7.679], [-6.506, 3.044, 7.693], [-0.095, 0.06, 9.643], [-8.672, 0.105, 9.664], [-10.954, 1.478, 9.713], [-2.257, 1.571, 9.844], [-6.482, 1.559, 9.972], [-4.38, 6.074, 9.966], [-8.71, 4.395, 11.491], [-0.012, 4.664, 11.788], [-10.862, 2.957, 11.907], [-2.233, 3.062, 12.1], [-4.457, 4.612, 12.267], [-6.631, 2.923, 12.386], [-2.548, 1.161, 13.672], [-12.668, 0.411, 13.91], [-9.652, 1.576, 13.933], [-6.454, 0.478, 13.87], [-1.71, 4.852, 13.895], [-8.364, 4.932, 14.031], [-11.688, 3.56, 14.266], [-7.433, 2.615, 14.821], [-4.212, 5.792, 14.775], [-0.716, 2.452, 15.079], [-10.596, 5.688, 15.143], [-3.066, 3.532, 15.723], [-6.283, 4.688, 15.853], [-5.004, 1.896, 15.79], [-9.59, 3.437, 16.054], [0.034, 4.784, 16.174], [-1.867, 0.31, 16.104], [-8.262, 0.374, 16.191], [-11.561, 1.674, 16.268], [-10.664, 5.548, 17.564], [-4.158, 5.669, 17.294], [-7.245, 2.591, 17.361], [-1.002, 2.551, 17.494], [-5.072, 1.679, 18.664], [-11.67, 1.674, 18.926], [-8.358, 0.353, 18.881], [-1.83, 0.304, 18.834], [-6.419, 4.812, 18.691], [0.127, 4.73, 18.907], [-9.644, 3.399, 18.804], [-3.205, 3.491, 18.705], [-10.642, 5.622, 20.017], [-4.133, 5.668, 19.87], [-7.396, 2.585, 19.893], [-0.849, 2.511, 19.983], [-11.666, 3.453, 21.125], [-5.134, 3.465, 20.947], [0.114, 0.272, 21.187], [-6.433, 0.379, 21.0], [-9.687, 1.719, 21.038], [-3.195, 1.736, 20.942], [-8.343, 4.792, 21.225], [-1.861, 4.682, 21.036], [-0.876, 2.415, 22.496], [-7.376, 2.575, 22.43], [-10.636, 5.664, 22.525], [-4.126, 5.654, 22.372]]}}], "notes_on_the_results": {"notes": ["the search could add or remove atoms at the chemical potentials given, as if from a reservoir, and the interface energy includes what that gained; had the two crystals been their only source, with pure elements left over or the alloy's proportions shifted, the same cells would give 0.80 J/m², or less if those elements reacted in turn"]}, "run_times": ["structure search with the learned potential PET-MAD (140 atoms): 673 s on 16 vCPUs (AMD EPYC).", "r²SCAN relaxation in our DFT code (140 atoms): 273 s on 16 vCPUs (Intel Xeon).", "r²SCAN single point in our DFT code (140 atoms): 630 s on 16 vCPUs (AMD EPYC)."]}